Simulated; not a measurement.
{"series": "Responses to fields and strains: AlN with n B on cation sites and n Gd on cation sites, in a cell of 48 formula units, stress-free", "what_changes": "the number n", "about": "These values are gathered from the members' own records, and the series may have further members that aren't given here. A pair of members is compared in the methods that have both. The methods disagree on it if two put it in opposite orders, each by more than any stated margin, and it's otherwise too close to tell if one is within that margin. Signs are counted likewise. A percentage is null where the mean size is within the margin. Agreement between methods doesn't show that they're right.", "quantities": [{"quantity": "the wurtzite phase's static permittivity along c", "methods_and_checks": ["DFT, for one domain at 0 K, from structures that the learned potential PET-MAD proposed. Each functional has its own relaxations. Against measurements, the static permittivity of stress-free cells in r²SCAN+rVV10 had errors of −35 to +15% (9 values) in AlN and its alloys."], "members": [{"member": "n = 0 (Al48N48)", "r²SCAN+rVV10": 9.15, "r²SCAN": 9.17, "PBEsol": 9.79, "LDA": 9.53, "HSE06": 9.15}, {"member": "n = 2 (Al44B2Gd2N48)", "r²SCAN+rVV10": 9.8, "r²SCAN": 9.83, "PBEsol": 10.43, "LDA": 10.16, "HSE06": 9.75}, {"member": "n = 4 (Al40B4Gd4N48)", "r²SCAN+rVV10": 10.86, "r²SCAN": 10.87, "PBEsol": 11.61, "LDA": 11.34, "HSE06": 10.72}, {"member": "n = 6 (Al36B6Gd6N48)", "r²SCAN+rVV10": 11.21, "r²SCAN": 11.22, "PBEsol": 12.15, "LDA": 11.98, "HSE06": 11.09}, {"member": "n = 8 (Al32B8Gd8N48)", "r²SCAN+rVV10": 13.4, "r²SCAN": 13.62, "PBEsol": 14.36, "LDA": 14.02, "HSE06": 13.14}], "agreement": {"margin": 0.05, "all methods": {"on_each_member's_sign": {"agree": 5, "disagree": 0}, "on_each_pair's_order": {"agree": 10, "disagree": 0}}, "r²SCAN against r²SCAN+rVV10": {"on_each_member's_sign": {"agree": 5, "disagree": 0}, "on_each_pair's_order": {"agree": 10, "disagree": 0}, "mean_difference": 0.058, "mean_absolute_difference_as_percent_of_the_mean_size": 0.5, "mean_absolute_difference_in_changes_between_members_as_percent_of_their_mean_size": 4.4}, "PBEsol against r²SCAN+rVV10": {"on_each_member's_sign": {"agree": 5, "disagree": 0}, "on_each_pair's_order": {"agree": 10, "disagree": 0}, "mean_difference": 0.784, "mean_absolute_difference_as_percent_of_the_mean_size": 7.2, "mean_absolute_difference_in_changes_between_members_as_percent_of_their_mean_size": 9.7}, "LDA against r²SCAN+rVV10": {"on_each_member's_sign": {"agree": 5, "disagree": 0}, "on_each_pair's_order": {"agree": 10, "disagree": 0}, "mean_difference": 0.522, "mean_absolute_difference_as_percent_of_the_mean_size": 4.8, "mean_absolute_difference_in_changes_between_members_as_percent_of_their_mean_size": 10.7}, "HSE06 against r²SCAN+rVV10": {"on_each_member's_sign": {"agree": 5, "disagree": 0}, "on_each_pair's_order": {"agree": 10, "disagree": 0}, "mean_difference": -0.114, "mean_absolute_difference_as_percent_of_the_mean_size": 1.0, "mean_absolute_difference_in_changes_between_members_as_percent_of_their_mean_size": 6.2}}}, {"quantity": "the wurtzite phase's e33, in C/m²", "methods_and_checks": ["DFT, for one domain at 0 K, from structures that the learned potential PET-MAD proposed. Each functional has its own relaxations. Against measurements, the constants e of stress-free cells in r²SCAN+rVV10 had errors of −13 to +24% (14 values) in AlN and its alloys."], "members": [{"member": "n = 0 (Al48N48)", "r²SCAN+rVV10": 1.51, "r²SCAN": 1.46, "PBEsol": 1.59, "LDA": 1.64, "HSE06": 1.53}, {"member": "n = 2 (Al44B2Gd2N48)", "r²SCAN+rVV10": 1.51, "r²SCAN": 1.46, "PBEsol": 1.59, "LDA": 1.65, "HSE06": 1.53}, {"member": "n = 4 (Al40B4Gd4N48)", "r²SCAN+rVV10": 1.7, "r²SCAN": 1.64, "PBEsol": 1.79, "LDA": 1.74, "HSE06": 1.73}, {"member": "n = 6 (Al36B6Gd6N48)", "r²SCAN+rVV10": 1.56, "r²SCAN": 1.53, "PBEsol": 1.56, "LDA": 1.56, "HSE06": 1.59}, {"member": "n = 8 (Al32B8Gd8N48)", "r²SCAN+rVV10": 1.61, "r²SCAN": 1.49, "PBEsol": 1.82, "LDA": 1.89, "HSE06": 1.66}], "agreement": {"margin": 0.015, "all methods": {"on_each_member's_sign": {"agree": 5, "disagree": 0}, "on_each_pair's_order": {"agree": 5, "disagree": 4, "too_close_to_tell": 1}}, "r²SCAN against r²SCAN+rVV10": {"on_each_member's_sign": {"agree": 5, "disagree": 0}, "on_each_pair's_order": {"agree": 8, "disagree": 1, "too_close_to_tell": 1}, "mean_difference": -0.062, "mean_absolute_difference_as_percent_of_the_mean_size": 3.9, "mean_absolute_difference_in_changes_between_members_as_percent_of_their_mean_size": 39.6}, "PBEsol against r²SCAN+rVV10": {"on_each_member's_sign": {"agree": 5, "disagree": 0}, "on_each_pair's_order": {"agree": 6, "disagree": 3, "too_close_to_tell": 1}, "mean_difference": 0.092, "mean_absolute_difference_as_percent_of_the_mean_size": 5.8, "mean_absolute_difference_in_changes_between_members_as_percent_of_their_mean_size": 89.6}, "LDA against r²SCAN+rVV10": {"on_each_member's_sign": {"agree": 5, "disagree": 0}, "on_each_pair's_order": {"agree": 6, "disagree": 3, "too_close_to_tell": 1}, "mean_difference": 0.118, "mean_absolute_difference_as_percent_of_the_mean_size": 7.5, "mean_absolute_difference_in_changes_between_members_as_percent_of_their_mean_size": 137.5}, "HSE06 against r²SCAN+rVV10": {"on_each_member's_sign": {"agree": 5, "disagree": 0}, "on_each_pair's_order": {"agree": 9, "disagree": 0, "too_close_to_tell": 1}, "mean_difference": 0.03, "mean_absolute_difference_as_percent_of_the_mean_size": 1.9, "mean_absolute_difference_in_changes_between_members_as_percent_of_their_mean_size": 14.6}}}, {"quantity": "the wurtzite phase's d33 with its plane clamped, in pm/V", "methods_and_checks": ["DFT, for one domain at 0 K, from structures that the learned potential PET-MAD proposed. Each functional has its own relaxations. Against measurements, the constants d of stress-free cells in r²SCAN+rVV10 had errors of −22 to +28% (9 values) in AlN and its alloys."], "members": [{"member": "n = 0 (Al48N48)", "r²SCAN+rVV10": 3.92, "r²SCAN": 3.81, "PBEsol": 4.48, "LDA": 4.43, "HSE06": 4.02}, {"member": "n = 2 (Al44B2Gd2N48)", "r²SCAN+rVV10": 4.09, "r²SCAN": 3.97, "PBEsol": 4.66, "LDA": 4.62, "HSE06": 4.19}, {"member": "n = 4 (Al40B4Gd4N48)", "r²SCAN+rVV10": 5.18, "r²SCAN": 5.04, "PBEsol": 5.89, "LDA": 5.26, "HSE06": 5.33}, {"member": "n = 6 (Al36B6Gd6N48)", "r²SCAN+rVV10": 5.42, "r²SCAN": 5.3, "PBEsol": 6.08, "LDA": 5.93, "HSE06": 5.57}, {"member": "n = 8 (Al32B8Gd8N48)", "r²SCAN+rVV10": 5.65, "r²SCAN": 5.43, "PBEsol": 6.69, "LDA": 6.54, "HSE06": 5.9}], "agreement": {"margin": 0.05, "all methods": {"on_each_member's_sign": {"agree": 5, "disagree": 0}, "on_each_pair's_order": {"agree": 10, "disagree": 0}}, "r²SCAN against r²SCAN+rVV10": {"on_each_member's_sign": {"agree": 5, "disagree": 0}, "on_each_pair's_order": {"agree": 10, "disagree": 0}, "mean_difference": -0.142, "mean_absolute_difference_as_percent_of_the_mean_size": 2.9, "mean_absolute_difference_in_changes_between_members_as_percent_of_their_mean_size": 5.0}, "PBEsol against r²SCAN+rVV10": {"on_each_member's_sign": {"agree": 5, "disagree": 0}, "on_each_pair's_order": {"agree": 10, "disagree": 0}, "mean_difference": 0.708, "mean_absolute_difference_as_percent_of_the_mean_size": 14.6, "mean_absolute_difference_in_changes_between_members_as_percent_of_their_mean_size": 23.0}, "LDA against r²SCAN+rVV10": {"on_each_member's_sign": {"agree": 5, "disagree": 0}, "on_each_pair's_order": {"agree": 10, "disagree": 0}, "mean_difference": 0.504, "mean_absolute_difference_as_percent_of_the_mean_size": 10.4, "mean_absolute_difference_in_changes_between_members_as_percent_of_their_mean_size": 34.2}, "HSE06 against r²SCAN+rVV10": {"on_each_member's_sign": {"agree": 5, "disagree": 0}, "on_each_pair's_order": {"agree": 10, "disagree": 0}, "mean_difference": 0.15, "mean_absolute_difference_as_percent_of_the_mean_size": 3.1, "mean_absolute_difference_in_changes_between_members_as_percent_of_their_mean_size": 7.3}}}, {"quantity": "the wurtzite phase's thickness coupling kt², in %", "methods_and_checks": ["DFT, for one domain at 0 K, from structures that the learned potential PET-MAD proposed. Each functional has its own relaxations. Against measurements, the coupling of stress-free cells in r²SCAN+rVV10 had errors of −4 to +94% (7 values) in AlN and its alloys."], "members": [{"member": "n = 0 (Al48N48)", "r²SCAN+rVV10": 6.8, "r²SCAN": 6.4, "PBEsol": 7.6, "LDA": 7.9, "HSE06": 7.1}, {"member": "n = 2 (Al44B2Gd2N48)", "r²SCAN+rVV10": 6.6, "r²SCAN": 6.2, "PBEsol": 7.4, "LDA": 7.8, "HSE06": 6.9}, {"member": "n = 4 (Al40B4Gd4N48)", "r²SCAN+rVV10": 8.4, "r²SCAN": 7.9, "PBEsol": 9.3, "LDA": 8.3, "HSE06": 8.8}, {"member": "n = 6 (Al36B6Gd6N48)", "r²SCAN+rVV10": 7.9, "r²SCAN": 7.6, "PBEsol": 8.1, "LDA": 8.0, "HSE06": 8.3}, {"member": "n = 8 (Al32B8Gd8N48)", "r²SCAN+rVV10": 7.1, "r²SCAN": 6.3, "PBEsol": 8.8, "LDA": 9.1, "HSE06": 7.8}], "agreement": {"margin": 0.15, "all methods": {"on_each_member's_sign": {"agree": 5, "disagree": 0}, "on_each_pair's_order": {"agree": 4, "disagree": 2, "too_close_to_tell": 4}}, "r²SCAN against r²SCAN+rVV10": {"on_each_member's_sign": {"agree": 5, "disagree": 0}, "on_each_pair's_order": {"agree": 8, "disagree": 0, "too_close_to_tell": 2}, "mean_difference": -0.48, "mean_absolute_difference_as_percent_of_the_mean_size": 6.5, "mean_absolute_difference_in_changes_between_members_as_percent_of_their_mean_size": 23.4}, "PBEsol against r²SCAN+rVV10": {"on_each_member's_sign": {"agree": 5, "disagree": 0}, "on_each_pair's_order": {"agree": 9, "disagree": 1}, "mean_difference": 0.88, "mean_absolute_difference_as_percent_of_the_mean_size": 12.0, "mean_absolute_difference_in_changes_between_members_as_percent_of_their_mean_size": 66.0}, "LDA against r²SCAN+rVV10": {"on_each_member's_sign": {"agree": 5, "disagree": 0}, "on_each_pair's_order": {"agree": 6, "disagree": 2, "too_close_to_tell": 2}, "mean_difference": 0.86, "mean_absolute_difference_as_percent_of_the_mean_size": 12.2, "mean_absolute_difference_in_changes_between_members_as_percent_of_their_mean_size": 112.8}, "HSE06 against r²SCAN+rVV10": {"on_each_member's_sign": {"agree": 5, "disagree": 0}, "on_each_pair's_order": {"agree": 10, "disagree": 0}, "mean_difference": 0.42, "mean_absolute_difference_as_percent_of_the_mean_size": 5.7, "mean_absolute_difference_in_changes_between_members_as_percent_of_their_mean_size": 19.1}}}, {"quantity": "the wurtzite phase's C33, in GPa", "methods_and_checks": ["DFT, for one domain at 0 K, from structures that the learned potential PET-MAD proposed. Each functional has its own relaxations. Against measurements, the stiffness of stress-free cells in r²SCAN+rVV10 had errors of −16 to +14% (19 values) in AlN and its alloys."], "members": [{"member": "n = 0 (Al48N48)", "r²SCAN+rVV10": 384.0, "r²SCAN": 384.0, "PBEsol": 354.0, "LDA": 371.0, "HSE06": 381.0}, {"member": "n = 2 (Al44B2Gd2N48)", "r²SCAN+rVV10": 368.0, "r²SCAN": 367.0, "PBEsol": 340.0, "LDA": 356.0, "HSE06": 365.0}, {"member": "n = 4 (Al40B4Gd4N48)", "r²SCAN+rVV10": 327.0, "r²SCAN": 326.0, "PBEsol": 304.0, "LDA": 330.0, "HSE06": 324.0}, {"member": "n = 6 (Al36B6Gd6N48)", "r²SCAN+rVV10": 289.0, "r²SCAN": 289.0, "PBEsol": 256.0, "LDA": 263.0, "HSE06": 286.0}, {"member": "n = 8 (Al32B8Gd8N48)", "r²SCAN+rVV10": 285.0, "r²SCAN": 275.0, "PBEsol": 273.0, "LDA": 289.0, "HSE06": 281.0}], "agreement": {"margin": 1.5, "all methods": {"on_each_member's_sign": {"agree": 5, "disagree": 0}, "on_each_pair's_order": {"agree": 9, "disagree": 1}}, "r²SCAN against r²SCAN+rVV10": {"on_each_member's_sign": {"agree": 5, "disagree": 0}, "on_each_pair's_order": {"agree": 10, "disagree": 0}, "mean_difference": -2.4, "mean_absolute_difference_as_percent_of_the_mean_size": 0.7, "mean_absolute_difference_in_changes_between_members_as_percent_of_their_mean_size": 7.6}, "PBEsol against r²SCAN+rVV10": {"on_each_member's_sign": {"agree": 5, "disagree": 0}, "on_each_pair's_order": {"agree": 9, "disagree": 1}, "mean_difference": -25.2, "mean_absolute_difference_as_percent_of_the_mean_size": 7.6, "mean_absolute_difference_in_changes_between_members_as_percent_of_their_mean_size": 17.7}, "LDA against r²SCAN+rVV10": {"on_each_member's_sign": {"agree": 5, "disagree": 0}, "on_each_pair's_order": {"agree": 9, "disagree": 1}, "mean_difference": -8.8, "mean_absolute_difference_as_percent_of_the_mean_size": 3.5, "mean_absolute_difference_in_changes_between_members_as_percent_of_their_mean_size": 27.4}, "HSE06 against r²SCAN+rVV10": {"on_each_member's_sign": {"agree": 5, "disagree": 0}, "on_each_pair's_order": {"agree": 10, "disagree": 0}, "mean_difference": -3.2, "mean_absolute_difference_as_percent_of_the_mean_size": 1.0, "mean_absolute_difference_in_changes_between_members_as_percent_of_their_mean_size": 0.7}}}]}